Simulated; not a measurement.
{"formula": "CeIr2B2C", "space_group": "I4/mmm", "property": "plasma frequency and Fermi velocity", "method": {"name": "r²SCAN", "program": "The DFT code and BoltzTraP2 26.3.1", "known_error": "In our tests on 28 metals, its plasma frequencies missed the measured ones by 13% in the median and were mostly too high, most of all in the magnets Fe and FeSn, at 1.7 and 2.6 times the measured."}, "notes": ["BoltzTraP2 interpolated the bands from 11731 irreducible k-points. The sums over the Fermi surface are at 300 K, without spin–orbit coupling, averaged over magnetic domains. The plasma frequency is Drude's, unscreened. All electrons are taken to have one mean free path λ, which isn't calculated. Correlations that make electrons heavier are left out.", "These are the figures of the magnetic order that is given, and can change much with that order.", "Where Ce's 4f states lie at the Fermi level, their correlation can make the real velocity and plasma frequency far lower.", "The remaining notes are on the crystal's structure and ground state.", "r²SCAN leaves the 4f electron of trivalent Ce at the Fermi level, which can make an insulator a metal. A partly filled 4f shell has several states in r²SCAN, and a calculation can end in one that is up to 0.1 eV per atom above the lowest."], "caution": "The crystal's structure or ground state is in some doubt; see the notes after the results.", "structure": {"cell": {"a": 3.843, "c": 10.332}, "sites": [["Ce", "2a", 0, 0, 0], ["Ir", "4d", 0, 0.5, 0.25], ["B", "4e", 0, 0, 0.3532], ["C", "2b", 0, 0, 0.5]], "relaxed_in": "r²SCAN", "starting_structure": "a measured one from the Crystallography Open Database"}, "values": {"plasma_frequency_eV": 2.11, "rms_fermi_velocity_1e5_m_per_s": 2.98, "resistivity_times_mean_free_path_1e-16_ohm_m2": 37.1, "lowest_plasma_frequency_eV": 1.87, "highest_plasma_frequency_eV": 2.23, "resistivity_times_mean_free_path_along_best_axis_1e-16_ohm_m2": 33.6, "resistivity_times_mean_free_path_along_worst_axis_1e-16_ohm_m2": 46.7}, "ground_state": {"method": "r²SCAN", "program": "dft", "energy_above_hull_meV_per_atom": 4, "magnetic_order": "antiferromagnetic"}, "notes_on_the_results": {"notes": ["The plasma frequency is 2.23 eV in the ab plane and 1.87 along c, with a root mean square of 2.11. On their own k-mesh, these sums have 0.24 states per eV and atom at the Fermi level.", "The resistivity times λ is 33.6 × 10⁻¹⁶ Ω m² in the ab plane and 46.7 along c, with a harmonic mean of 37.1.", "The remaining notes are on the crystal's structure and ground state.", "DFT often gives a metal weak moments that the real one lacks, so this one's may not be real."]}, "run_times": {"this_property": ["r²SCAN single point with band energies, 34 runs (12 atoms, 600 k-points, spin-polarised): from 44 s (bands at 232 k-points) to 93 s (bands at 690 k-points) on 16 vCPUs (AMD EPYC), summing to 37 min.", "BoltzTraP2, band interpolation and Boltzmann transport, 4 runs (12 atoms, 18 bands): from 7 s (100 irreducible k-points) to 22 s (1,560 irreducible k-points) on 4 vCPUs (AMD EPYC), summing to 47 s.", "BoltzTraP2, band interpolation and Boltzmann transport, 2 runs (12 atoms, 18 bands): 67 s (4,167 irreducible k-points) and 7.7 min (11,731 irreducible k-points) on 32 vCPUs (Intel Xeon).", "Together these used 15 vCPU-hours."]}}